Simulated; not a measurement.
{"formula": "Mg2MnNb2O8", "space_group": "C2/c", "property": "refractive index and optical absorption", "method": {"name": "r²SCAN+U by independent particles, moved to HSE06's gap, without excitons, local fields, phonons or spin–orbit coupling", "program": "dft", "known_error": "We have no test on magnets, and in our tests on 54 other crystals with direct gaps over 1.2 eV, it missed the refractive index measured below the gap by 3% on average."}, "notes": ["In a magnet one shift for all transitions is crude, and those within an ion's own shell, which colour many such crystals, are missing.", "The onsets share the error of HSE06's gap. In our tests on 44 magnetic insulators of 3d metals, HSE06 missed the measured gap, mostly an edge of absorption, by 0.7 eV on average, and was usually too wide.", "Coordinates of k are in the reciprocal axes of the conventional cell.", "The remaining notes are on the crystal's structure and ground state.", "In our tests on oxides of divalent Mn or Ni, the gap in r²SCAN with a U was mostly too narrow, by up to 1.8 eV.", "r²SCAN+U can choose the wrong magnetic order, or give one to a crystal that really has none."], "values": {"refractive_index_at_long_wavelengths": 2.07, "electronic_permittivity": 4.3, "refractive_index_at_589_nm": 2.13, "refractive_index_at_589_nm_by_polarisation": {"along b": 2.1, "at 37° from c": 2.12, "at 37° from a": 2.18}, "birefringence_at_long_wavelengths": 0.069, "birefringence_at_589_nm": 0.076, "abbe_number": 23, "onset_of_direct_absorption_at_1_per_μm_eV": 3.85, "onset_above_band_gap_eV": 0.03, "onset_of_direct_absorption_at_10_per_μm_eV": 3.94, "direct_absorption_at_589_nm_per_μm": 0, "efficiency_of_an_ideal_solar_cell_0.5_μm_thick_by_direct_absorption_percent": 0.2}, "structure": {"cell": {"a": 19.225, "b": 5.977, "c": 5.154, "beta": 90.16}, "sites": [["Mg", "8f", 0.2295, 0.14, 0.2531], ["Mn", "4e", 0, 0.1639, 0.25], ["Nb", "8f", 0.1178, 0.3303, 0.759], ["O", "8f", 0.0609, 0.125, 0.9082], ["O", "8f", 0.0729, 0.3944, 0.4275], ["O", "8f", 0.1885, 0.3945, 0.0439], ["O", "8f", 0.1916, 0.1456, 0.6154]], "relaxed_in": "r²SCAN+U (U = 1.7 eV on Mn)", "starting_structure": "a calculated one from the Materials Project"}, "ground_state": {"method": "r²SCAN+U", "program": "dft", "energy_above_hull_meV_per_atom": 4, "magnetic_order": "antiferromagnetic"}, "notes_on_the_results": {"notes": ["Every transition is moved up by 0.94 eV, which makes the least direct gap 3.85 eV, as in HSE06. The band gap in HSE06 is 3.83 eV, and without phonons nothing is absorbed between the two.", "The transition across r²SCAN+U's least direct gap, at the zone-boundary point k = (0, 0, 0.5), is weak: its Kane energy 2|p|²/m is 0.04 eV, as a mean over polarisations. The first transition at that point whose mean Kane energy is 1 eV or more lies 2.14 eV higher. But absorption is strong just above that gap, so the transition across the least direct gap doesn't describe the edge.", "The polarisations' onsets lie close together: their spread, from where one reaches 1 per μm to where all do, is 0.03 eV.", "Up to 11 eV, the mean ε₂, smoothed by 0.1 eV, has peaks of 1.8 at 4.2 eV, 5.2 at 6.6 eV and 5.1 at 9.4 eV."]}, "run_times": {"this_property": ["HSE06 single point with band energies (26 atoms, 24 k-points, bands at 3 k-points, spin-polarised): 77 s on 16 vCPUs (AMD EPYC).", "r²SCAN+U single point with independent-particle optics, 2 runs (26 atoms, 128 k-points, spin-polarised): 85 s (1 k-point for the optics, 69 empty bands) and 23 min (99 empty bands, k·p interpolation between the k-points) on 16 vCPUs (AMD EPYC).", "Together these used 6.9 vCPU-hours."]}}